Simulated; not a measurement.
{"step": "Hf–O + H₂O → Hf–OH + H–O", "site": "one of the stack's own Hf–O bonds", "place": "1.5 Å into the amorphous HfO₂ from interface 2, amorphous In₂O₃ over amorphous HfO₂", "stack": "amorphous HfO₂ on amorphous In₂O₃", "series": ["the reactions of one bond (at Hf154–O118, one of the stack's own Hf–O bonds) in a stack of amorphous HfO₂ on amorphous In₂O₃, by the reagent"], "model": "The clean cell has 250 atoms and is 11.0 × 11.0 Å in the plane. It repeats 14 Å of amorphous In₂O₃ and 12 Å of amorphous HfO₂, with no vacuum. The periodic stack has 14 Å of amorphous In₂O₃ and 12 Å of amorphous HfO₂, with two abrupt interfaces and no hydrogen. Both glasses were melted and quenched together, with walls to keep their cations from mixing, on the learned potential NEP89, and then annealed on the learned potential PET-MAD, while a restraint kept the layers from polarising along the normal. This one was chosen from 8 that r²SCAN relaxed, by their energies, gaps, built-in fields and odd coordinations. r²SCAN aged it by keeping whichever of 420 local disturbances lowered it without ordering the glass further, and relaxed its atoms and its period at a fixed area. It is one model of many possible local structures.", "method": "Plane-wave PAW DFT in our DFT code, with waves that fade out about a cutoff of 510 eV and end at 561, the one k-point (¼, ¼, ¼) and 0.01 eV of Gaussian smearing. A model of springs sketched routes for this step, with its possible partners and the sides from which they meet. PET-MAD and another learned potential followed those, and proposed 2 routes. The meta-GGA r²SCAN took a single point at each one's top, and relaxed the ends of each, with all atoms free in a fixed lattice. It ran a climbing-image nudged elastic band of five inner images on 1 of them. The screened hybrid HSE06 then relaxed that route's ends and band again. The values in the double range-separated hybrid HISS are single points on HSE06's structures. The values in r²SCAN+rVV10 and the GGA RPBE are single points on r²SCAN's structures. The periodic images of each stage's fitted dipole are removed by this study's own model of layered dielectrics. Every functional's start, top and end were solved with a search for lower electronic states. This is one step at one site of one model, and another mechanism can be lower. The energies have no vibrations, tunnelling or temperature.", "known_errors": "Against 10 measured activation energies of H₂'s reaction with dangling bonds and of the H's loss, with zero-point terms, HSE06 was 0.35 eV off on average (16% of their size). That missed our marks, but beat predicting no change between like cases. The others' mean misses were: HISS 0.36 eV (17%), r²SCAN 0.39 eV (18%). At the Si and Ge of a channel, its barriers counted from H₂ in the gas were on average 0.33 eV too low (21%), and its energies to free an H atom 0.48 eV too high (18%). Some of the measured barriers count from H₂ dissolved in the oxide, which could move that first error by 0.1 eV (6%) either way. Those are all in Si, SiGe, SiC or SiO₂, and no other material's, passivant's or step's energy was checked. In 162 cases drawn at random, a wider search from another seed found a top over 0.1 eV lower in r²SCAN for 11, by up to 1.05 eV (65% of its barrier). In 124 cases, VASP's r²SCAN barrier on the same structures differed by 0.01 eV on average (0.9%).", "notes": ["In HSE06 and r²SCAN the step between the relaxed ends differs from its name, as O176–H253 also breaks.", "In HSE06 and r²SCAN no part of the molecule ends on the bond's own Hf154.", "The two paths differ in whether Hf160–O199, Hf168–O244, Hf143–O196 and Hf152–O175 change, so some of the functionals' spread may come from that."], "conventions": "The reaction energy is the end's less the start's. Each is this route's own local minimum, with the reactants or the products side by side, and their lowest form can lie well under it. Atoms keep their numbers in the clean stack, but for added ones and the site's own H, which follow those, and z runs across the layers. Each near atom is given in one periodic image, so a bond may cross the cell's edge. An IAO charge is an atom's charge in our DFT code's intrinsic atomic orbitals.", "bonds_in_HSE06": {"broken": ["In36–O251", "In40–O251", "Hf160–O199", "O176–H253", "O251–H253"], "formed": ["In36–O176", "O118–H253", "Hf136–O251", "Hf160–O251", "Hf168–O244"]}, "barrier_eV": {"HSE06": 0.86, "HISS": 0.96, "r²SCAN": 0.77, "r²SCAN+rVV10": 0.74, "RPBE": 0.55}, "reverse_barrier_eV": {"HSE06": 0.3, "HISS": 0.3, "r²SCAN": 0.33, "r²SCAN+rVV10": 0.35, "RPBE": 0.41}, "reaction_energy_eV": {"HSE06": 0.56, "HISS": 0.66, "r²SCAN": 0.44, "r²SCAN+rVV10": 0.39, "RPBE": 0.13}, "eV over the neutral site alone and H₂O in the gas": {"start": {"HSE06": 0.08, "HISS": -0.03, "r²SCAN": -0.25, "r²SCAN+rVV10": -0.54, "RPBE": 0.86}, "top": {"HSE06": 0.94, "HISS": 0.93, "r²SCAN": 0.51, "r²SCAN+rVV10": 0.19, "RPBE": 1.41}, "end": {"HSE06": 0.64, "HISS": 0.63, "r²SCAN": 0.19, "r²SCAN+rVV10": -0.15, "RPBE": 1.0}}, "agreement_of_the_functionals": {"spread_of_the_barrier": "0.41 eV, or 48% of HSE06's barrier", "all_give_the_reaction_energy_one_sign": true}, "paths": {"HSE06": {"distance_along_it_angstrom": [0.0, 1.19, 2.09, 3.19, 4.26, 5.3, 6.42], "uncorrected_energy_eV": [0.0, 0.34, 0.38, 0.86, 0.73, 0.75, 0.56], "lengths_angstrom": {"In36–O176": [3.02, 2.87, 2.86, 2.45, 2.37, 2.38, 2.38], "In36–O251": [2.12, 2.2, 2.14, 2.56, 3.02, 3.13, 3.14], "In40–O251": [2.16, 2.33, 2.18, 2.2, 2.82, 2.94, 2.88], "O118–Hf154": [2.91, 2.9, 2.93, 2.75, 2.79, 3.2, 3.26], "O118–H253": [2.72, 1.82, 1.02, 1.01, 0.98, 0.96, 0.97], "Hf136–O251": [3.45, 3.27, 3.37, 3.1, 2.42, 2.28, 2.27], "Hf154–O251": [3.75, 3.72, 3.71, 3.94, 4.27, 4.35, 4.29], "Hf160–O199": [2.56, 2.65, 2.68, 2.84, 2.86, 2.9, 2.9], "Hf160–O251": [3.53, 3.42, 3.44, 2.68, 2.19, 2.2, 2.21], "Hf168–O244": [2.87, 2.87, 2.73, 2.56, 2.45, 2.47, 2.48], "O176–H253": [1.02, 1.97, 2.41, 2.36, 2.19, 2.49, 3.36], "O251–H253": [1.36, 0.98, 1.49, 1.56, 1.82, 2.33, 3.29]}}, "r²SCAN": {"distance_along_it_angstrom": [0.0, 1.2, 2.01, 3.19, 4.25, 5.34, 6.4], "uncorrected_energy_eV": [0.0, 0.32, 0.35, 0.77, 0.59, 0.61, 0.44], "lengths_angstrom": {"In36–O176": [3.02, 2.88, 2.88, 2.45, 2.39, 2.38, 2.38], "In36–O251": [2.13, 2.21, 2.14, 2.5, 2.96, 3.07, 3.06], "In40–O251": [2.17, 2.33, 2.19, 2.22, 2.65, 2.87, 2.82], "O118–Hf154": [2.91, 2.92, 2.94, 2.78, 2.81, 3.22, 3.19], "O118–H253": [2.69, 1.79, 1.03, 1.0, 0.98, 0.96, 0.97], "Hf136–O251": [3.43, 3.26, 3.36, 3.08, 2.52, 2.29, 2.3], "Hf143–O196": [3.75, 3.69, 3.6, 3.29, 2.91, 2.8, 2.79], "Hf152–O175": [3.22, 3.24, 3.22, 3.04, 2.52, 2.45, 2.41], "Hf154–O251": [3.76, 3.73, 3.71, 3.97, 4.28, 4.39, 4.33], "Hf160–O251": [3.51, 3.41, 3.44, 2.68, 2.19, 2.19, 2.18], "O176–H253": [1.03, 2.01, 2.4, 2.32, 2.13, 2.48, 3.33], "O251–H253": [1.36, 0.99, 1.48, 1.61, 1.87, 2.47, 3.35]}}}, "hydrogen's_vibrations_in_r²SCAN": {"moving_atoms_with_all_others_held": ["H253"], "harmonic_modes_per_cm": {"start": [1205, 1242, 2336], "top": [779, 1225, 2904], "end": [765, 856, 3358]}, "note": "The top's unstable mode needs atoms that are held here, so it isn't among these, and the top's zero-point term keeps a mode too many.", "zero_point_energy_to_add_eV": {"barrier": {"H": 0.008, "D": 0.005}, "reverse_barrier": {"H": -0.004, "D": -0.003}, "reaction_energy": {"H": 0.012, "D": 0.009}}}, "rates": {"about": "Estimates as (kT/h) exp(−barrier/kT), with any zero-point term above, and with no entropy or tunnelling. They are for atoms that already lie as at that end, so the supply of a reactant isn't in them. A barrier under 0.15 eV has none, nor has a path with no top between its ends, or an end that is held or that lies over a dip. The isotope ratio is from the harmonic partition functions of the modes above. An error of 0.1 eV is a factor of 18 at 125 °C, and of 6 at 400 °C.", "forward at 125 °C": {"log10_per_second": {"HSE06": 1.9, "HISS": 0.7, "r²SCAN": 3.1, "r²SCAN+rVV10": 3.5, "RPBE": 5.9}, "spread_in_decades": 5.2, "rate_over_that_with_D_for_every_moving_H": 0.9}, "forward at 400 °C": {"log10_per_second": {"HSE06": 6.6, "HISS": 5.9, "r²SCAN": 7.3, "r²SCAN+rVV10": 7.5, "RPBE": 9.0}, "spread_in_decades": 3.1, "rate_over_that_with_D_for_every_moving_H": 0.9}, "reverse at 125 °C": {"log10_per_second": {"HSE06": 9.2, "HISS": 9.2, "r²SCAN": 8.8, "r²SCAN+rVV10": 8.5, "RPBE": 7.8}, "spread_in_decades": 1.4, "rate_over_that_with_D_for_every_moving_H": 1.1}, "reverse at 400 °C": {"log10_per_second": {"HSE06": 10.9, "HISS": 10.9, "r²SCAN": 10.7, "r²SCAN+rVV10": 10.6, "RPBE": 10.1}, "spread_in_decades": 0.8, "rate_over_that_with_D_for_every_moving_H": 1.1}}, "electrons_in_HSE06": {"gap of amorphous In₂O₃, eV": 2.04, "start": {"iao_charges": {"O251": -0.76, "H252": 0.37, "H253": 0.36, "O118": -0.75, "Hf154": 1.59}}, "top": {"iao_charges": {"O251": -0.82, "H252": 0.35, "H253": 0.36, "O118": -0.77, "Hf154": 1.59}}, "end": {"iao_charges": {"O251": -0.78, "H252": 0.35, "H253": 0.36, "O118": -0.73, "Hf154": 1.57}}}, "ends_in_HSE06": {"start": [{"atom": "O251", "bonds_angstrom": {"H252": 0.978, "H253": 1.359, "In36": 2.123, "In40": 2.16}, "bond_angles_degrees": [90.1, 95.0, 106.0, 109.1, 124.2, 126.4]}, {"atom": "H252", "bonds_angstrom": {"O251": 0.978}}, {"atom": "H253", "bonds_angstrom": {"O176": 1.023, "O251": 1.359}, "bond_angles_degrees": [164.9]}, {"atom": "O118", "bonds_angstrom": {"Hf135": 1.957, "Hf136": 1.999}, "bond_angles_degrees": [116.4]}, {"atom": "Hf154", "bonds_angstrom": {"O221": 2.068, "O110": 2.079, "O242": 2.126, "O205": 2.149, "O241": 2.156, "O176": 2.178, "O234": 2.357}}], "end": [{"atom": "O251", "bonds_angstrom": {"H252": 0.985, "Hf160": 2.205, "Hf136": 2.274}, "bond_angles_degrees": [89.6, 94.4, 106.8]}, {"atom": "H252", "bonds_angstrom": {"O251": 0.985}}, {"atom": "H253", "bonds_angstrom": {"O118": 0.97}}, {"atom": "O118", "bonds_angstrom": {"H253": 0.97, "Hf135": 2.074, "Hf136": 2.132}, "bond_angles_degrees": [115.4, 119.0, 124.1]}, {"atom": "Hf154", "bonds_angstrom": {"O110": 2.018, "O221": 2.046, "O241": 2.111, "O242": 2.137, "O205": 2.185, "O176": 2.316, "O234": 2.407}}]}, "near_atoms_in_HSE06_angstrom": {"start": {"H253": [0.15, -0.17, 1.66], "O118": [-0.2, -0.77, -0.96], "O251": [0.37, 1.1, 1.24], "H252": [-0.15, 1.58, 0.56], "O176": [0.06, -1.02, 2.22], "Hf136": [-1.74, 0.42, -1.4], "O221": [2.12, -1.05, 0.26], "Hf135": [1.51, -0.34, -1.82], "O72": [-2.59, -0.28, 0.36], "O198": [0.17, 1.14, -2.69], "Hf154": [0.95, -2.59, 1.0], "In40": [2.52, 0.93, 1.21], "O199": [2.16, 1.39, -0.91], "O196": [-1.15, 2.28, -0.6], "In10": [-2.16, -1.23, 2.17], "In36": [-0.14, 1.84, 3.16], "O205": [0.26, -3.35, -0.89], "Hf160": [0.39, 3.08, -1.68], "O241": [-1.09, -3.03, 1.55], "O247": [-2.64, -1.24, -2.31], "O248": [-0.91, 3.46, 2.08], "O238": [1.02, -1.61, -3.48], "O82": [-1.93, 0.6, 3.4], "O94": [1.94, 2.53, 2.77], "O110": [2.0, -2.77, 2.79], "Hf165": [-0.08, -3.25, -2.95], "O242": [2.68, -3.54, 0.2], "In6": [-2.49, 3.48, 0.76], "O108": [-1.91, -3.84, -2.03], "O234": [0.47, -4.9, 0.92], "O244": [-2.69, 4.9, -0.78], "Hf168": [-5.46, 5.44, -1.3]}, "top, those over 0.1 Å from the start": {"H253": [0.0, 0.0, 0.0], "O118": [-0.18, -0.67, -0.73], "O251": [0.42, 1.41, 0.52], "H252": [-0.13, 2.17, 0.84], "O176": [0.13, -0.74, 2.24], "Hf136": [-1.83, 0.55, -1.43], "Hf135": [1.61, -0.35, -1.85], "O72": [-2.57, -0.16, 0.35], "O198": [0.1, 1.11, -2.59], "Hf154": [0.94, -2.46, 1.04], "O199": [2.45, 1.27, -1.03], "O196": [-1.51, 2.53, -0.87], "In10": [-2.05, -1.12, 2.13], "In36": [-0.12, 1.56, 3.02], "Hf160": [0.32, 3.07, -1.58], "O241": [-1.05, -2.95, 1.6], "O248": [-0.87, 3.22, 1.86], "O94": [1.83, 2.4, 2.7], "In6": [-2.6, 3.58, 0.73], "O244": [-2.85, 5.03, -0.81], "Hf168": [-5.34, 5.39, -1.29]}, "end, those over 0.1 Å from the start": {"H253": [-0.42, -1.74, -0.92], "O118": [-0.3, -0.88, -1.35], "O251": [-0.03, 1.43, -0.1], "H252": [-0.42, 2.01, 0.59], "O176": [0.15, -0.68, 2.22], "Hf136": [-1.77, 0.66, -1.36], "O221": [2.02, -1.08, 0.16], "Hf135": [1.61, -0.3, -1.93], "O72": [-2.52, -0.14, 0.37], "Hf154": [0.99, -2.55, 1.14], "In40": [2.48, 0.79, 1.15], "O199": [2.46, 1.25, -0.93], "O196": [-1.74, 2.79, -1.16], "In10": [-2.05, -1.13, 2.14], "In36": [-0.19, 1.53, 3.03], "O205": [0.22, -3.23, -0.79], "Hf160": [0.28, 3.06, -1.55], "O241": [-1.03, -2.94, 1.64], "O247": [-2.69, -1.14, -2.28], "O248": [-0.9, 3.1, 1.73], "O238": [1.1, -1.66, -3.51], "O82": [-2.03, 0.58, 3.46], "O94": [1.75, 2.26, 2.54], "In6": [-2.68, 3.59, 0.67], "O244": [-2.91, 5.14, -0.8], "Hf168": [-5.33, 5.41, -1.3]}}, "run_times": ["r²SCAN relaxation in our DFT code (250 atoms): 114 s on 16 vCPUs (AMD EPYC).", "r²SCAN single point with a search for lower states in our DFT code, 4 runs (250 to 253 atoms): 163 to 262 s each on 32 vCPUs (AMD EPYC).", "sketches of the reaction's routes from a model of springs: 4 s on 2 vCPUs (AMD EPYC).", "searches for saddles and their ends with a learned potential, and not DFT (253 atoms): 52 s on one shared H100.", "r²SCAN single point in our DFT code, 2 runs (253 atoms): 58 to 78 s each on 16 vCPUs (AMD EPYC, Intel Xeon).", "r²SCAN relaxation of a reaction's end in our DFT code, 4 runs (253 atoms): 155 to 423 s each on 16 vCPUs (AMD EPYC, Intel Xeon).", "search of the reaction's routes with the learned potential PET-MAD (253 atoms): 1,421 s on 16 vCPUs (AMD EPYC).", "r²SCAN elastic band in our DFT code (253 atoms): 985 s on 32 vCPUs (Intel Xeon).", "HSE06 relaxation in our DFT code (250 atoms): 29 s on one H200.", "HSE06 single point with a search for lower states in our DFT code, 4 runs (250 to 253 atoms): 55 to 57 s each on one H200.", "HSE06 relaxation of a reaction's end in our DFT code, 2 runs (253 atoms): 19 to 25 s each on one H200.", "HSE06 elastic band in our DFT code (253 atoms): 127 s on one H200.", "HISS single point with a search for lower states in our DFT code, 4 runs (250 to 253 atoms): 74 to 84 s each on one H200.", "RPBE single point with a search for lower states in our DFT code, 4 runs (250 to 253 atoms): 86 to 138 s each on 32 vCPUs (AMD EPYC).", "r²SCAN+rVV10 single point with a search for lower states in our DFT code, 4 runs (250 to 253 atoms): 103 to 162 s each on 32 vCPUs (AMD EPYC).", "r²SCAN displacements of hydrogen in our DFT code, 3 runs (253 atoms): 238 to 691 s each on 16 vCPUs (AMD EPYC, Intel Xeon)."]}